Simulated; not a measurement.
{"formula": "SrY2In2", "space_group": "P4/mbm", "property": "plasma frequency and Fermi velocity", "method": {"name": "r²SCAN", "program": "The DFT code and BoltzTraP2 26.3.1", "known_error": "In our tests on 28 metals, its plasma frequencies missed the measured ones by 13% in the median and were mostly too high, most of all in the magnets Fe and FeSn, at 1.7 and 2.6 times the measured."}, "notes": ["BoltzTraP2 interpolated the bands from 195 irreducible k-points. The sums over the Fermi surface are at 300 K, without spin–orbit coupling. The plasma frequency is Drude's, unscreened. All electrons are taken to have one mean free path λ, which isn't calculated. Correlations that make electrons heavier are left out.", "These are the figures of the magnetic order that is given, and can change much with that order.", "The remaining notes are on the crystal's structure and ground state.", "r²SCAN can give a metal moments that are too large, or that the real one lacks, and can choose the wrong order."], "caution": "The crystal's structure or ground state is in some doubt; see the notes after the results.", "values": {"plasma_frequency_eV": 2.57, "rms_fermi_velocity_1e5_m_per_s": 3.86, "resistivity_times_mean_free_path_1e-16_ohm_m2": 32.3, "lowest_plasma_frequency_eV": 1.67, "highest_plasma_frequency_eV": 3.77, "resistivity_times_mean_free_path_along_best_axis_1e-16_ohm_m2": 17.0, "resistivity_times_mean_free_path_along_worst_axis_1e-16_ohm_m2": 58.3, "spin_polarisation_of_current_percent": -18}, "structure": {"cell": {"a": 8.789, "c": 4.009}, "sites": [["Sr", "2a", 0, 0, 0], ["Y", "4h", 0.1728, 0.6728, 0.5], ["In", "4g", 0.3777, 0.8777, 0]], "relaxed_in": "r²SCAN", "starting_structure": "a calculated one from the Alexandria database"}, "ground_state": {"method": "r²SCAN", "program": "dft", "energy_above_hull_meV_per_atom": 110, "magnetic_order": "ferromagnetic", "kind_of_order_is_decided_in_this_method": false}, "notes_on_the_results": {"notes": ["The plasma frequency is 1.67 eV in the ab plane and 3.77 along c, with a root mean square of 2.57.", "The resistivity times λ is 58.3 × 10⁻¹⁶ Ω m² in the ab plane and 17.0 along c, with a harmonic mean of 32.3.", "The mean plasma frequency is 1.64 eV for the majority spin and 1.97 eV for the minority spin, which add in squares. In these sums the two spins have 0.28 and 0.24 states per eV and atom, with root-mean-square velocities of 3.38 and 4.35 × 10⁵ m/s. With one relaxation time, the current's spin polarisation is 18%, in favour of the minority spin.", "The remaining notes are on the crystal's structure and ground state.", "The magnetic order is undecided, since a rougher run with opposed spins, which are slight within the atomic spheres, ended near or below parallel spins and wasn't followed up."]}, "run_times": {"this_property": ["r²SCAN single point with band energies, 5 runs (10 atoms, 288 k-points, spin-polarised): from 20 s (bands at 40 k-points) to 47 s (bands at 320 k-points) on 16 vCPUs (AMD EPYC), summing to 2.6 min.", "BoltzTraP2, band interpolation and Boltzmann transport, 3 runs (10 atoms, 19 bands): from 5 s (40 irreducible k-points) to 6 s (195 irreducible k-points) on 4 vCPUs (AMD EPYC), summing to 16 s.", "Together these used 43 vCPU-minutes."]}}